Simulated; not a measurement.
{"formula": "TlMnTeO6", "space_group": "P312", "property": "Bader charges", "method": {"name": "r²SCAN, with Bader's analysis of the density", "program": "our DFT code", "known_error": "In our tests on over 100 crystals, our DFT code's and VASP's mean charges of an element differed by 0.01 e in the median, and by about 0.3 e at most, in perchlorates, where our DFT code's match a calculation with all the electrons."}, "notes": ["A Bader charge is not an oxidation state: in a salt it's usually smaller, and in an alloy it also counts how the atoms share the space.", "Our own script averages the atoms' charges, and gives any maximum of the density on a bond between two like atoms of a non-metal or metalloid to those atoms.", "Electrons between the atoms, as in an electride, count as an atom's unless the density has a maximum there.", "The values leave out spin–orbit coupling.", "The remaining notes are on the crystal's structure and ground state.", "Without a U, r²SCAN can turn an insulating oxide or halide with moments into a metal.", "r²SCAN can give a metal moments that are too large, or that the real one lacks, and can choose the wrong order."], "values": {"mean_charges_e": {"Tl": 1.35, "Mn": 1.97, "Te": 3.37, "O": -1.12}, "mean_basin_volumes_Å3": {"Tl": 20.2, "Mn": 6.7, "Te": 8.8, "O": 13.5}}, "structure": {"cell": {"a": 5.099, "c": 5.194}, "sites": [["Tl", "1a", 0, 0, 0], ["Mn", "1d", "1/3", "2/3", 0.5], ["Te", "1f", "2/3", "1/3", 0.5], ["O", "6l", 0.0055, 0.3824, 0.705]], "relaxed_in": "r²SCAN", "starting_structure": "a calculated one from the Alexandria database"}, "ground_state": {"method": "r²SCAN", "program": "our DFT code", "energy_above_hull_meV_per_atom": 34, "magnetic_order": "ferromagnetic"}, "notes_on_the_results": {"notes": ["The remaining notes are on the crystal's structure and ground state.", "The crystal's relaxation began in space group C2 with 9 atoms in the primitive cell, and ended within 0.03 Å of the higher symmetry of space group P312."]}, "run_times": {"this_property": ["Our DFT code, r²SCAN single point with Bader charges (9 atoms, 840 k-points, spin-polarised): 86 s on 16 vCPUs (Intel Xeon)."]}}